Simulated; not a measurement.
{"material": "amorphous Si₄₈H₂₉N₂₃ at 2.464 g/cm³", "nominal_atomic_percent": {"H": 29.0, "N": 23.0, "Si": 48.0}, "how_its_cells_were_made": "Learned potentials (NEPs) cooled 6 melts of about 126 atoms (starting temperature 3000 to 3500 K) at 6.8 to 27 K/ps, at the stated density. Of several coolings of each, the amorphous one of lowest energy was annealed by the learned potential PET-MAD. The amorphous ones were 6 from NEP89. VASP, in r²SCAN+rVV10 without spin, then relaxed each glass's atoms at 0 K. Springs hindered gas molecules from forming while it was hot. The density is an input. So fast a quench leaves far more dangling bonds than a real film has, and the composition may really crystallise or unmix.", "cell": "Number 5 of 6. One cell's values scatter about the glass's.", "atoms_in_the_cell": {"H": 37, "N": 29, "Si": 61}, "structure": {"method": "A learned potential's quench, last relaxed in r²SCAN+rVV10 by our DFT code.", "cubic_cell_side_angstrom": 11.327, "positions_angstrom": {"H": [[7.92, 3.54, 4.43], [9.97, 8.08, 11.2], [0.28, 3.64, 9.09], [1.52, 7.86, 8.19], [10.27, 9.15, 9.04], [4.53, 10.15, 11.22], [11.24, 5.1, 7.92], [4.32, 9.46, 7.1], [8.88, 10.7, 10.24], [3.23, 3.34, 3.13], [1.83, 3.06, 7.49], [1.96, 4.75, 10.58], [3.49, 4.27, 0.98], [9.08, 11.27, 5.16], [4.06, 1.59, 3.77], [2.85, 1.62, 6.56], [6.58, 10.77, 10.8], [3.41, 1.56, 1.69], [8.76, 4.71, 6.62], [2.09, 5.5, 6.22], [9.94, 8.45, 3.73], [9.19, 1.1, 3.4], [6.29, 6.23, 10.69], [5.25, 11.32, 1.43], [8.14, 7.48, 10.23], [5.96, 4.75, 1.1], [3.42, 5.82, 3.79], [5.45, 4.11, 10.24], [7.65, 3.6, 2.15], [4.8, 4.41, 2.78], [3.31, 10.67, 1.54], [10.34, 11.11, 7.22], [8.81, 9.47, 7.57], [5.32, 6.06, 8.9], [6.41, 8.63, 11.1], [10.27, 9.66, 5.31], [4.1, 5.99, 10.65]], "N": [[8.19, 6.01, 3.4], [4.01, 7.05, 7.03], [5.16, 10.58, 3.99], [4.16, 1.11, 10.58], [6.83, 7.86, 7.95], [4.5, 8.5, 9.37], [9.93, 5.28, 10.31], [7.54, 5.31, 8.75], [5.71, 2.53, 0.99], [9.07, 3.09, 8.63], [7.91, 0.8, 7.33], [4.34, 4.16, 6.09], [9.58, 6.93, 8.12], [4.31, 2.34, 8.16], [5.44, 3.98, 3.45], [6.65, 1.9, 9.61], [6.84, 9.98, 5.96], [4.25, 6.22, 4.22], [8.19, 0.78, 1.06], [6.73, 3.25, 7.18], [7.74, 10.18, 3.08], [5.48, 11.11, 8.31], [3.1, 4.86, 8.52], [6.65, 1.47, 3.36], [5.45, 1.24, 5.93], [8.43, 7.65, 5.74], [6.6, 5.61, 5.67], [7.98, 3.55, 11.1], [6.3, 7.99, 4.03]], "Si": [[10.53, 9.13, 2.54], [7.66, 2.22, 8.22], [8.39, 9.14, 1.75], [1.82, 10.87, 4.82], [10.93, 2.46, 6.23], [8.93, 4.47, 3.85], [2.53, 1.56, 10.16], [8.01, 6.95, 8.86], [7.92, 10.7, 0.06], [1.34, 8.17, 2.18], [0.36, 11.12, 3.05], [2.03, 4.44, 0.79], [2.85, 3.15, 8.55], [10.79, 6.04, 8.99], [1.79, 1.73, 5.55], [8.61, 4.34, 9.72], [4.68, 7.7, 3.39], [5.15, 1.23, 9.19], [4.61, 1.22, 0.91], [11.23, 8.67, 5.81], [0.9, 5.43, 4.01], [1.98, 3.34, 3.91], [7.36, 4.8, 7.04], [7.73, 8.8, 6.82], [9.96, 5.48, 0.74], [8.13, 6.71, 1.78], [2.06, 10.91, 8.92], [4.19, 9.97, 8.53], [0.72, 10.7, 10.84], [10.74, 2.56, 8.55], [6.59, 9.67, 4.25], [9.4, 0.63, 6.42], [5.28, 0.93, 4.25], [5.15, 2.76, 6.74], [3.19, 8.37, 6.18], [6.07, 6.19, 0.83], [4.93, 8.74, 11.06], [4.03, 7.25, 1.25], [6.4, 2.94, 2.52], [8.96, 2.22, 0.48], [1.55, 7.67, 4.49], [7.39, 6.82, 4.69], [1.21, 7.39, 9.58], [10.76, 1.35, 10.54], [3.76, 9.61, 4.33], [5.2, 7.37, 8.27], [6.35, 3.11, 10.84], [9.89, 6.95, 6.42], [5.23, 4.96, 4.84], [0.47, 2.11, 2.62], [3.39, 5.42, 6.91], [0.65, 6.04, 1.69], [10.0, 3.48, 2.06], [1.48, 9.83, 6.94], [6.4, 0.07, 6.84], [10.52, 4.81, 5.47], [7.98, 0.54, 2.77], [2.87, 5.86, 9.87], [10.92, 8.83, 10.34], [1.14, 2.33, 0.44], [1.88, 10.31, 1.48]]}}, "density": {"method": "It's an input.", "g_per_cm3": 2.46}, "pressure": {"method": "The static pressure at that density, in r²SCAN+rVV10 by our DFT code.", "known_error": "It was within 1.5 GPa of VASP's in 19 films. It depends on the quench, and isn't a prediction of a deposited film's stress.", "gpa": 6.1}, "thermal_conductivity": {"method": "Calculated by the harmonic theory of Allen and Feldman, in r²SCAN+rVV10 without spin, by our plane-wave PAW DFT code. That relaxed the cell's atoms again at its volume, to 0.003 eV/Å, and found its force constants by perturbation theory, at 500 eV and the k-point (¼, ¼, ¼). They were interpolated to 4×4×4 wavevectors, with the long-ranged forces of the Born charges. A mode's diffusivity sums its couplings to the others by the heat flux, and we gave that sum's delta function a Gaussian's standard deviation of 1.4 meV, which is four spacings of the lower half of the modes. The modes have Bose–Einstein statistics, and the structure is frozen at every temperature. Anharmonicity, the long free paths of sound waves, any electrons' heat and a film's interfaces are left out.", "known_error": "It failed its check, and can read far too low. For 17 films of silicon nitride, silicon and carbon at room temperature, it gave a median 0.7 of the measured value, and 0.4 to 1.0 for eight in ten. It told them apart no better than one constant does. Hydrogenated silicon came out at a third of the measured value, and a bulk diamond-like carbon at under a tenth. Three carbon films read 0.8 to 1.5 at room temperature, and 0.4 to 0.9 at 100 K.", "cautions": ["Some of these results are doubtful; see the notes after them."], "at_300_k_w_per_m_k": 0.767, "along_x_y_and_z_at_300_k_w_per_m_k": [0.58, 0.929, 0.793], "by_temperature_w_per_m_k": {"100 K": 0.379, "150 K": 0.532, "200 K": 0.638, "250 K": 0.713, "300 K": 0.767, "400 K": 0.838, "500 K": 0.88, "600 K": 0.906}, "notes_on_the_results": {"cautions": ["In this cell, halving or doubling the Gaussian changes the value at 100 K by 11%."]}}, "dielectric_response": {"method": "Perturbation theory in r²SCAN+rVV10 by our DFT code, on a shifted 2×2×2 mesh, with the ions' part from the harmonic modes at Γ. One soft mode can dominate that part in a cell.", "known_error": "These weren't checked against measurements, and defect levels in a quenched cell's gap can inflate them. In 16 cells the electronic constant was a median 7% above that of a method in VASP, and the static one 11%.", "electronic_dielectric_constant": 8.08, "static_dielectric_constant": 11.3, "mean_born_charges_e": {"H": -0.51, "N": -2.91, "Si": 1.69}}, "run_times": ["r²SCAN+rVV10 relaxation, perturbation theory with a field and Allen–Feldman sums in our DFT code (127 atoms): 885 s on 16 vCPUs (AMD EPYC)."]}